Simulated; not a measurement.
{"formula": "In6SbO12", "space_group": "R-3", "property": "relaxed structure and formation energy", "method": {"name": "r²SCAN", "program": "dft", "known_error": "On oxides and halides in our tests, it missed measured formation enthalpies by 0.07 eV per atom and volumes by 1% on average. Its competing phases and elements may have used any of our builds. Put on one zero, their energies agreed within 0.13 meV per atom in nine of ten, but about one magnetic run in fifty ended in another state."}, "notes": ["A learned potential took the relaxation's first steps, and DFT finished it. No distortion of lower symmetry was looked for, except any that an order of spins or orbitals brings, so the crystal may be unstable against one.", "The values with spin–orbit coupling rest on a further run, with no atom moved and the spins started along c. All the others leave it out.", "The hull is built from a list of measured and predicted phases of these elements, in the same method. Most of those were relaxed by a learned potential and then loosely by DFT, which in a few left the potential's cell as it was.", "The states at the Fermi level are averaged over about 0.1 eV.", "A label such as O1 counts that element's sites, in the structure's order.", "Our list of phases has no other structure of this formula, so none was compared.", "r²SCAN can give a metal moments that are too large, or that the real one lacks, and can choose the wrong order."], "caution": "Some of these results are doubtful; see the notes after them.", "structure": {"cell": {"a": 9.501, "c": 8.965}, "sites": [["In", "18f", 0.0416, 0.2552, 0.6491], ["Sb", "3a", 0, 0, 0], ["O", "18f", 0.0271, 0.2195, 0.3969], ["O", "18f", 0.0312, 0.1926, 0.885]], "relaxed_in": "r²SCAN", "before_relaxation": {"source": "a calculated one from the Alexandria database", "space_group": "R-3", "cell": {"a": 9.644, "c": 9.095}, "sites": [["In", "18f", 0.0394, 0.2534, 0.6475], ["Sb", "3a", 0, 0, 0], ["O", "18f", 0.0255, 0.2198, 0.3968], ["O", "18f", 0.0298, 0.1917, 0.8847]]}}, "values": {"formation_energy_eV_per_atom": -1.694, "energy_above_hull_meV_per_atom": 68, "cohesive_energy_eV_per_atom": 4.38, "band_gap_eV": 0.0, "states_at_fermi_level_per_eV_per_atom": 0.41, "unenhanced_sommerfeld_coefficient_mJ_per_K2_per_mol_of_atoms": 0.97, "density_g_per_cm3": 7.13, "volume_Å3_per_atom": 12.3, "magnetic_order": "ferromagnetic", "kind_of_order_is_decided_in_this_method": true, "net_moment_μB_per_formula_unit": 1.0, "formation_energy_with_spin_orbit_eV_per_atom": -1.69, "band_gap_with_spin_orbit_eV": 0.0, "states_at_fermi_level_with_spin_orbit_per_eV_per_atom": 0.41, "dimensions_of_bonding": 3, "is_polar": false, "nearest_neighbours_Å": {"Sb–O": 1.99, "In–O": 2.1}, "neighbours": {"In": "7 O (6 at 2.10 to 2.28 and 1 at 2.59 Å)", "Sb": "6 O at 1.99 Å [SbO₆ octahedron, angles 84 to 96°]", "O1": "4 In at 2.10 to 2.28 Å", "O2": "1 Sb at 1.99 Å and 3 In (1 at 2.19, 1 at 2.25 and 1 at 2.59 Å)"}, "shortest_distances_of_other_pairs_Å": {"In–In": 3.45, "In–Sb": 3.49}, "lowest_mixture_of_other_formulas": [{"formula": "In2O3", "space_group": "Ia-3", "share_of_atoms": 0.658, "formation_energy_eV_per_atom": -1.851, "structure_is_from": "the Materials Project"}, {"formula": "InSbO4", "space_group": "P2_1/c", "share_of_atoms": 0.316, "formation_energy_eV_per_atom": -1.723, "structure_is_from": "Alexandria"}, {"formula": "O2", "space_group": "C2/m", "share_of_atoms": 0.026, "formation_energy_eV_per_atom": -0.028, "structure_is_from": "the Materials Project"}], "energy_above_that_mixture_meV_per_atom": 68}, "notes_on_the_results": {"notes": ["Through its 7 O, In shares edges with 8 In and 1 Sb, and corners with 2 In and 1 Sb. Through its 6 O, Sb shares edges with 6 In, and corners with 6 In.", "The formation energy is relative to tetragonal In, rhombohedral Sb and O₂ molecules.", "Its Fermi level lies about 0.1 eV below a gap of about 1.9 eV, with 1 hole between them for every 19 atoms. The crystal's carriers and moments are those of holes in its anions' p bands. A functional without exact exchange spreads such holes too far, and so can a hybrid on the same symmetric structure. A real crystal would probably trap them, on single anions or in bonds between two, and not be a magnetic metal."]}, "run_times": {"relaxation_and_ground_state": ["The learned potential PET-MAD, first guess at the structure, which DFT may not use (19 atoms): 11 s on 4 vCPUs (AMD EPYC).", "r²SCAN single point, 2 runs (19 atoms): 11 s (128 k-points, light settings) and 14 s (54 k-points, spin-polarised) on 4 vCPUs (AMD EPYC).", "r²SCAN single point, 9 runs: from 7 s (19 atoms, 128 k-points, spin-polarised, light settings) to 27 s (38 atoms, 4×4×4 k-mesh, spin-polarised, light settings) on 16 vCPUs (AMD EPYC), summing to 2.4 min.", "r²SCAN relaxation, 2 runs (19 atoms, 160 k-points, 5 steps): 13 s and 18 s (spin-polarised) on 16 vCPUs (AMD EPYC).", "r²SCAN single point with band energies, 2 runs (19 atoms, 432 k-points, spin-polarised): 21 s (bands at 10 k-points) and 37 s (bands at 178 k-points) on 16 vCPUs (AMD EPYC).", "r²SCAN single point with density of states (19 atoms, 100 k-points, 800-point k-mesh for the density of states, spin-polarised): 18 s on 16 vCPUs (AMD EPYC).", "r²SCAN+SOC single point with density of states (19 atoms, 100 k-points, 800-point k-mesh for the density of states): 3.8 min on 16 vCPUs (AMD EPYC).", "Together these used 2.2 vCPU-hours."]}}